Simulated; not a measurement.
{"formula": "Sc2TaRu3", "space_group": "P4/mmm", "property": "orbital make-up of the electronic states", "method": {"name": "r²SCAN, with Löwdin's projections of the states", "program": "our DFT code", "known_error": "In our tests on 61 crystals, our DFT code and VASP agreed within 0.05 eV on a centre and 1 point on a share nine times in ten, but another choice of orbitals often changes a share by 10 to 60% of itself, and typically moves a centre by 0.1 eV, or by 0.3 for an early metal's d and 0.7 for a metal's p."}, "notes": ["Our DFT code projects the states on free atoms' orbitals, made orthogonal by Löwdin's method, and our own script averages over energy, so counts and shares are approximate.", "A shell's centre is the mean energy of the middle 80% of its filled states, over all its element's atoms, and its marks are the means around their 10% and 90% points. Its count includes its share of the bonds, so a formally empty shell has one too.", "Energies are from the Fermi level, and states are counted down to −12 eV, or −17 for Sc 3d and Ta 5d. A shell may have gaps between its marks, so its centre is a mean and needn't be a level. Weight in a distant band can pull a mark far out, and the centre too.", "Densities of states are of both spins, and are converged to about 5%, except beside narrow peaks and in dips. Those at the Fermi level are averaged over about 0.1 eV, so beside a steep edge they take in its tail.", "The rest of the states lies in shells that aren't named, such as most elements' outer s, or in no orbital, as between the atoms. Most metals' empty p shells aren't projected on, so their neighbours' counts and shares take in part of that weight.", "The d shell of Sc is wide enough to take in part of the neighbours' states, so its weight in the filled states and at the Fermi level can be too high.", "These states are calculated without spin–orbit coupling, which would split Ta 5d."], "values": {"filled_shells": {"Sc 3d": {"electrons_per_atom": 1.8, "centre_eV": -1.98, "lower_mark_eV": -3.6, "upper_mark_eV": -0.6}, "Ta 5d": {"electrons_per_atom": 3.7, "centre_eV": -3.21, "lower_mark_eV": -4.7, "upper_mark_eV": -1.0}, "Ru 4d": {"electrons_per_atom": 7.4, "centre_eV": -2.28, "lower_mark_eV": -4.0, "upper_mark_eV": -0.9}}, "states_at_the_fermi_level_per_eV_per_atom": 0.26, "mean_states_per_eV_per_atom_in_ranges_from_the_fermi_level": {"−1.5 to 0 eV": 1.02, "−0.3 to 0 eV": 0.33, "0 to 0.3 eV": 0.25, "0 to 1.5 eV": 0.45}, "shares_at_the_fermi_level_percent": {"Ru 4d": 31, "Sc 3d": 28, "Ta 5d": 9, "the rest": 32}, "states_at_the_fermi_level_per_eV_per_atom_of_its_element": {"Sc 3d": 0.22, "Ta 5d": 0.13, "Ru 4d": 0.16}}, "structure": {"cell": {"a": 3.17, "c": 9.624}, "sites": [["Sc", "2g", 0, 0, 0.3371], ["Ta", "1a", 0, 0, 0], ["Ru", "1d", 0.5, 0.5, 0.5], ["Ru", "2h", 0.5, 0.5, 0.1561]], "relaxed_in": "r²SCAN", "starting_structure": "a calculated one from the Open Quantum Materials Database"}, "ground_state": {"method": "r²SCAN", "program": "our DFT code", "energy_above_hull_meV_per_atom": 20, "magnetic_order": "none"}, "notes_on_the_results": {"notes": ["Within 1.5 eV of the Fermi level the density of states, per eV and atom and averaged over about 0.1 eV, is highest (1.90) at the lower end of that range. Within 1.5 eV of the Fermi level it is lowest (0.22) at +0.55 eV.", "The remaining notes are on the crystal's structure and ground state.", "The crystal lies 20 meV per atom above another structure of this formula, one built by analogy with a form of Sc₂VRu₃, in space group Cmmm."]}, "run_times": {"this_property": ["Our DFT code, r²SCAN single point with density of states (6 atoms, 484 k-points, 3,087-point k-mesh for the density of states): 63 s on 4 vCPUs (Intel Xeon)."]}}